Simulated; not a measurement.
{"formula": "LiTiP2O7", "space_group": "P2_1", "property": "piezoelectric response", "method": {"name": "r²SCAN+U (U = 1.4 eV on Ti), from the Berry phases and stresses of strained cells, the Born charges and the vibrations at Γ, at 0 K, with those charges from Berry phases, and with the electronic permittivity in HSE06, in its magnetic order", "program": "dft", "known_error": "In our tests of r²SCAN on three crystals like wurtzite, d₃₃ was 2 to 20% from the measured one, and a soft crystal's coefficients, or those whose electrons' and atoms' parts largely cancel, can be much further off; none of those tests was on a magnet."}, "notes": ["Perturbation theory here doesn't take r²SCAN with spin, so the electronic permittivity, on which k² and g rest in part, is HSE06's. In our tests HSE06's electronic permittivity was 5% below the measured one in MnO, and 7 to 25% below PBEsol+U's in four oxides.", "The coefficients are the independent ones of one domain, in Voigt's notation, with x along a and y in the plane of a and b. e is for a held strain, and d for a free crystal. Both change sign in the inverted crystal.", "The remaining notes are on the crystal's structure and ground state.", "r²SCAN+U can choose the wrong magnetic order, or give one to a crystal that really has none.", "A U can give moments to a compound with one d electron that really has none, as it does the metal SrVO₃, and VO₂, whose ions really pair."], "caution": "Some of these results are doubtful; see the notes after them.", "values": {"largest_longitudinal_e_C_per_m2": 0.34, "largest_longitudinal_d_pC_per_N": 2.8, "largest_shear_d_pC_per_N": 4.4, "size_of_hydrostatic_d_pC_per_N": 4.9, "largest_longitudinal_g_mV_m_per_N": 47.6, "largest_thickness_coupling_k2_percent": 1.3, "largest_shear_thickness_coupling_k2_percent": 1.1, "largest_clamped_film_e31f_C_per_m2": 0.34, "largest_harvesting_figure_GPa": 2.0, "e_C_per_m2": {"e14": 0.03, "e16": 0.09, "e21": 0.35, "e22": 0.16, "e23": 0.4, "e25": 0.0, "e34": 0.19, "e36": -0.04}, "d_pC_per_N": {"d14": 1.0, "d16": 1.8, "d21": 2.1, "d22": -0.4, "d23": 3.3, "d25": 3.0, "d34": 3.1, "d36": 0.2}, "elastic_constants_GPa": {"C11": 141, "C12": 47.6, "C13": 46.9, "C22": 118, "C23": 58.6, "C33": 123, "C44": 61.2, "C55": 38.0, "C66": 61.3, "C15": -24.1, "C25": -27.2, "C35": -24.0, "C46": -14.9}}, "structure": {"cell": {"a": 4.912, "b": 8.226, "c": 7.006, "beta": 108.48}, "sites": [["Li", "2a", 0.1714, 0, 0.1648], ["Ti", "2a", 0.2077, 0.3575, 0.2272], ["P", "2a", 0.2183, 0.068, 0.5818], ["P", "2a", 0.4062, 0.6785, 0.0295], ["O", "2a", 0.039, 0.5259, 0.3524], ["O", "2a", 0.1328, 0.1548, 0.3806], ["O", "2a", 0.1995, 0.8211, 0.9898], ["O", "2a", 0.2493, 0.5166, 0.0093], ["O", "2a", 0.3893, 0.182, 0.0946], ["O", "2a", 0.404, 0.2003, 0.7395], ["O", "2a", 0.4012, 0.9201, 0.5808]], "relaxed_in": "r²SCAN+U (U = 1.4 eV on Ti)", "starting_structure": "a calculated one from the Materials Project"}, "ground_state": {"method": "r²SCAN+U", "program": "dft", "energy_above_hull_meV_per_atom": 0, "magnetic_order": "ferromagnetic", "kind_of_order_is_decided_in_this_method": false}, "notes_on_the_results": {"notes": ["The longitudinal e is largest in size along (x, y, z) = (0.00, 0.65, 0.76), at +0.34 C/m². Of that, −0.17 comes from the electrons with the atoms held, and +0.51 from the atoms' shifts.", "A plate's most nearly longitudinal thickness vibration has a coupling k² of up to 1.3%, with the plate's normal along (x, y, z) = (0.43, 0.60, 0.68). Along it, the static permittivity with the cell held is 6.6, and the stiffness against stretching is 107 GPa. A shear thickness vibration's k² is up to 1.1%, with the normal along (x, y, z) = (0.24, 0.00, 0.97). Its motion is along (x, y, z) = (0.00, 1.00, 0.00), with an e of 0.18 C/m² in size and a stiffness at zero field of 54.2 GPa. The static permittivity along that normal is 6.5.", "In a film that its substrate holds in the plane, the transverse coefficient e₃₁,f, which is the charge on its faces for a stretch in the plane, is up to 0.34 C/m² in size, with the film's normal along b. With that normal, e₃₁,f is +0.34 C/m² for a stretch along (x, y, z) = (0.50, 0.00, 0.86), against +0.27 for one across that. Of the +0.34, −0.14 comes from the electrons with the atoms held, and +0.48 from the atoms' shifts, to which the vibration at 376 cm⁻¹ (79% O, by kinetic energy) gives +0.29. The harvesting figure e₃₁,f²/ε is up to 2.0 GPa, with the normal along b, where the film's relative permittivity is 6.7.", "In size, the largest longitudinal d is 2.8 pC/N, along (x, y, z) = (0.40, 0.56, 0.72). The largest voltage coefficient g of a plate with electrodes on its faces, which is d over the free crystal's permittivity, both along its normal, is 47.6 mV m/N, along (x, y, z) = (0.39, 0.55, 0.74). The largest shear coefficient of any cut is 4.4 pC/N in size, with the field along (x, y, z) = (0.30, 0.86, 0.42), and the shear in a plane that contains the field. The hydrostatic coefficient, which is the polarisation that an equal pressure on all sides gives, is 4.9 pC/N in size. For a field along the polar axis, in whichever sense gives the larger result, the least of the three principal strain coefficients is −0.4 pC/N. That is no further from zero than its error of 0.8 pC/N, so its sign isn't settled.", "For comparison, the crystal was relaxed again and calculated wholly in PBEsol, with a U of 4 eV on Ti. Its volume there is 1.1% larger. Its gap on the k-mesh is then 3.15 eV. That gives a largest longitudinal e of 0.32 C/m² and d of 2.8 pC/N. That relaxation, and any run in PBEsol with phonons or Berry phases, count in this record's times, but not in its values.", "The remaining notes are on the crystal's structure and ground state.", "The magnetic order is undecided, since the lowest states are too close to rank with confidence.", "The gap depends on the order: in r²SCAN+U and on the same k-points, another state, with opposed spins and no net moment, has a gap that is 0.12 eV wider."]}, "run_times": {"this_property": ["r²SCAN+U finite-difference Γ-point phonons with their ground state (22 atoms, 60 k-points, spin-polarised): 53 min on 16 vCPUs (AMD EPYC).", "r²SCAN+U single point with Berry-phase polarisation, 76 runs (22 atoms, spin-polarised): from 16 s (60 k-points) to 42 s (96 k-points) on 16 vCPUs (AMD EPYC), summing to 36 min.", "HSE06 single point (22 atoms, 20 k-points, spin-polarised): 4.5 min on 16 vCPUs (AMD EPYC).", "HSE06 DFPT permittivity and Born charges with their ground state (22 atoms, 20 k-points, further k-points of its own for the field's response, spin-polarised): 3.9 min on 32 vCPUs (AMD EPYC).", "PBEsol+U single point, 4 runs (22 atoms, spin-polarised): from 13 s (20 k-points, light settings) to 27 s (40 k-points) on 4 vCPUs (AMD EPYC), summing to 80 s.", "PBEsol+U single point (22 atoms, 144 k-points, spin-polarised): 22 s on 16 vCPUs (AMD EPYC).", "PBEsol+U search for the lowest filling of the orbitals, 2 runs (22 atoms, 12 k-points, spin-polarised, light settings): 19 to 73 s each on 4 vCPUs (AMD EPYC).", "PBEsol+U relaxation (22 atoms, 40 k-points, spin-polarised, 6 steps): 19 s on 16 vCPUs (AMD EPYC).", "PBEsol+U single point with band energies, 2 runs (22 atoms, 144 k-points, spin-polarised): 26 s (bands at 21 k-points) and 39 s (bands at 86 k-points) on 16 vCPUs (AMD EPYC).", "PBEsol+U DFPT Γ-point phonons, permittivity and Born charges with their ground state (22 atoms, 40 k-points, spin-polarised): 21 min on 16 vCPUs (AMD EPYC).", "PBEsol+U single point with Berry-phase polarisation, 5 runs (22 atoms, 60 k-points, spin-polarised): 36 to 46 s each on 4 vCPUs (AMD EPYC), summing to 3.4 min.", "PBEsol+U single point with Berry-phase polarisation, 4 runs (22 atoms, 60 k-points, spin-polarised): 16 to 18 s each on 16 vCPUs (AMD EPYC), summing to 70 s.", "Together these used 34 vCPU-hours."]}}